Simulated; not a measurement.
{"formula": "LaSiBO5", "space_group": "P3_1", "property": "point defect", "of": {"defect": "Si vacancy"}, "method": {"name": "r²SCAN supercell at one k-point, searched from several starting structures in PBEsol, corrected for its size, and set against HSE06's band edges", "program": "VASP 6.6.1, with our DFT code for the band edges and the permittivity, and pydefect 0.10.1 for the correction"}, "notes": ["Charges from +2 to −4 were calculated, in a supercell of 72 atoms whose images lie 9.6 Å apart. There, at one mean-value k-point, away from Γ, VASP relaxed 63 defect structures with PBEsol, and then, with r²SCAN, the best at each charge that the defect held. A relaxation stops, often at its first step in the second functional, once it is predicted to gain under 4 meV more in the first or 8 meV in the second, and that gain is counted. One that runs out of steps may have up to 50 meV left. The size correction (after Kumagai and Oba) uses a static permittivity of 10.4 to 11.8 by axis.", "At a charge of −2 or above, the vacancy's holes can bond the anions around it in many ways. So further starting structures brought those anions together, or moved one towards the empty site. The most promising new structures, if any, were also relaxed in r²SCAN, and count where it finds them clearly lower. A still lower one isn't ruled out. Much of the conduction-band bottom lies on La, whose 4f levels r²SCAN misplaces, so the defect's levels are less sure than usual.", "The remaining notes are on the crystal's structure and ground state.", "The gap in r²SCAN is typically 20 to 30% too narrow, by our tests."], "caution": "Some of these results are doubtful; see the notes after them.", "values": {"host_band_gap_eV": 7.18, "stable_charges": null, "transition_levels": [{"charges": "+2/0", "above_valence_band_eV": 1.24, "below_conduction_band_eV": 5.94}, {"charges": "0/-1", "above_valence_band_eV": 2.28, "below_conduction_band_eV": 4.89}, {"charges": "-1/-2", "above_valence_band_eV": null, "below_conduction_band_eV": null}, {"charges": "-2/-4", "above_valence_band_eV": null, "below_conduction_band_eV": null}], "formation_energy_with_fermi_level_at_valence_band_top_eV": {"+2": 2.38, "+1": 3.63, "0": 4.87, "-1": 7.15, "-2": null, "-3": 13.05, "-4": 16.0}, "formation_energy_with_fermi_level_in_mid_gap_eV": 1.64, "growth_for_these_energies": {"favours_the_defect": "most", "chemical_potentials_from_elements_at_0_K_eV": {"Si": -7.07}, "in_equilibrium_with": ["O₂ gas at 1000 K and 1 bar", "solid LaBO₃ from the Materials Project"]}, "opposite_growth": {"chemical_potentials_from_elements_at_0_K_eV": {"Si": -0.21}, "in_equilibrium_with": ["solid SiO₂ from the Materials Project", "solid LaB₆ from the Materials Project", "solid La₂Si₂O₇ from the Materials Project"], "adds_to_formation_energy_eV": 6.86}, "unpaired_electrons": {"+2": 0, "0": 2, "-1": 1, "-2": 0, "-4": 0}}, "structure": {"cell": {"a": 6.89, "c": 6.738}, "sites": [["La", "3a", -0.0008, 0.4093, 0], ["Si", "3a", -0.002, 0.4135, 0.5016], ["B", "3a", 0.1011, 0.1133, 0.3123], ["O", "3a", -0.0513, 0.9476, 0.4518], ["O", "3a", 0.1348, 0.6068, 0.6611], ["O", "3a", 0.1532, 0.3465, 0.361], ["O", "3a", 0.3324, 0.1414, 0.3137], ["O", "3a", 0.5458, 0.3987, 0.6716]], "relaxed_in": "r²SCAN", "starting_structure": "a measured one from the Crystallography Open Database"}, "ground_state": {"method": "r²SCAN", "program": "our DFT code", "energy_above_hull_meV_per_atom": 0, "magnetic_order": "none"}, "notes_on_the_results": {"notes": ["Aligned by the mean electrostatic potential, HSE06's valence-band top lies 0.86 eV below r²SCAN's, and its conduction-band bottom 1.05 eV above r²SCAN's, whose gap is 5.28 eV with the supercell's settings. Unless it is said below, a deep level stays put while those edges move, so its depth changes by that edge's shift.", "The level (+2/0) takes more than one electron at once, but there the charge +1 lies 0.01 eV higher, so near that a negative U isn't shown.", "At a charge of −4, one O atom nearby moves 1.2 Å away from the site, and then has 1 Si at 1.75 Å and 2 La at 2.32 to 2.44 Å. At a charge of −1, with one unpaired electron and 95% of the atoms' spin on two O, one O atom nearby moves 1.2 Å, and then has 1 O at 1.33 Å, while one other O atom moves 0.6 Å. At a charge of 0, with two unpaired electrons and 90% of the atoms' spin on two O, its 4 nearest O (at first 1.60 to 1.66 Å away) move by up to 0.2 Å outwards and 0.3 Å inwards, and two O have formed a bond of 1.22 Å. At a charge of +2, one O atom nearby moves 1.2 Å towards the site, and then has 2 O at 1.39 to 1.44 Å, while one other O atom moves 1.2 Å towards the site, and 4 atoms have between them formed 3 O–O bonds of 1.39 to 1.45 Å.", "At a charge of −2 it or the atoms near it can rearrange, but the best such structure that was found misses being stable by 0.21 eV where it comes nearest: one O atom nearby moves 1.3 Å away from the site, and then has 1 Si at 1.73 Å and 2 La at 2.29 to 2.45 Å, while one other O atom moves 1.0 Å, and two O have formed a bond of 1.48 Å.", "The following capture's numbers are only for information, and aren't settled, since the energy of one of its two charges isn't. At a charge of −1 the defect can capture an electron from the conduction-band bottom, which frees 4.02 eV. The atoms then rearrange, by 12.5 amu^½ Å in mass-weighted distance, and give 1.70 eV to phonons, so the emission peaks at 2.32 eV. Of that relaxation, 0.58 eV is the correction for the cell's size, mostly for the ions' polarisation beyond it. The motion and its forces are only those within the cell. An atom moves by 1.5 Å or more, so that distance is too long if a like site lies nearer. By the forces that set off that motion, the phonons' mean energy is 81 meV, and so the Huang–Rhys factor is 21. That makes the band 0.87 eV wide at half its height in the cold, and 0.91 eV at 300 K. The two states' parabolas cross 0.79 eV up, which is the classical barrier to capture without light. Any error in HSE06's gap passes into these energies. This capture is at the level (−1/−2), 3.16 eV above the valence-band top and 4.02 eV below the conduction-band bottom. That isn't among the levels above, since the state at a charge of −2 misses being stable by 0.21 eV where it comes nearest. In that state, one O atom nearby moves 1.3 Å away from the site, and then has 1 Si at 1.73 Å and 2 La at 2.29 to 2.45 Å, while one other O atom moves 1.0 Å, and two O have formed a bond of 1.48 Å.", "The closed shell at a charge of −2 came out unstable beside a stable open one, from whose structure it wasn't started. So a lower form or spin of it may have been missed, and its energy and levels aren't settled.", "These numbers aren't settled, and are only for information. The charges that came out stable are +2, 0, −1 and −4. With the Fermi level at the valence-band top, the formation energy came out at 10.31 eV at a charge of −2. Counted from the valence-band top, the runs put the level (−1/−4) at 2.95 eV.", "O₂ is taken as no richer than at 1000 K and 1 bar, and all else is at 0 K. With the Fermi level less than 3.18 eV below the conduction-band bottom its energy is below zero, so it would form until it had pushed the Fermi level back.", "The size correction reaches 3.1 eV, so the energy at a charge of −3 and −4 is less sure. Each charge's spin was chosen at a k-point that splits degenerate levels, and in PBEsol unless another came close there, so a higher one may be the true one. Only the nearest neighbours are listed, so longer bonds may be left out. HSE06 often makes so wide a gap too narrow, by a few tenths of an eV or, in the widest, by over 2 eV, so levels may lie further from one edge or both than is given, and one just inside the true gap may be missed. The edges' error also passes into the formation energies of charged states, and of those with a shallow or localised carrier.", "The remaining notes are on the crystal's structure and ground state.", "The crystal's relaxation moved far from the starting structure."], "on_the_method": {"known_error": "This sort of defect wasn't checked systematically, but donors' levels deeper than 0.1 eV were 0.4 eV from measured ones on average, and anion vacancies' 0.6 eV; formation energies were 0.5 eV off for Schottky and Frenkel pairs, nearly all in halides, and a like calculation of neutral oxygen vacancies was 0.8 eV off."}}, "run_times": {"this_property": ["Our DFT code, r²SCAN single point (24 atoms, 4×4×4 k-mesh): 14 s on 4 vCPUs (AMD EPYC).", "Our DFT code, HSE06 single point with band energies (24 atoms, 18 k-points, bands at 6 k-points): 1.7 min on 16 vCPUs (AMD EPYC).", "Our DFT code, r²SCAN single point with band energies (24 atoms, 81 k-points, bands at 4 k-points): 20 s on 4 vCPUs (AMD EPYC).", "Our DFT code, r²SCAN DFPT Γ-point phonons, permittivity and Born charges with their ground state (24 atoms, 4×4×4 k-mesh, further k-points of its own for the field's response): 64 s on 16 vCPUs (AMD EPYC).", "pydefect, finite-size charge corrections, 56 runs: 2 to 3 s each on 4 vCPUs, summing to 1.9 min.", "Its runs, timed or not, include those on the perfect crystal, and any on an element, but not those behind its hull of competing phases."]}}